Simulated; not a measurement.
{"subject": "A step of wet etching: the Ge–Ge bond of Ge(GeH₃)₂F–GeH₃, attacked in water by HF, with 3 further water molecules", "context": "The cluster is a free molecule that stands for one site of germanium, with no lattice to hold it. The etchant is met in dilute HF. Clusters and etchants are crossed systematically, so this needn't be a workable etch, and one step's rate isn't a film's etch rate.", "cluster_smiles": "[F][Ge:1]([GeH3])([GeH3])[GeH3:2]", "etchant_smiles": "[FH:3]", "numbered_atoms": "1 is the centre, 2 leaves it, and 3 or an atom like it attacks. Protons on N, O, S and halogens are free to move, so the names are of the starting forms.", "total_charge": 0, "method": {"search": "A learned potential (OrbMol-v2), with a correction for the solvent that we fitted to DFT, searched at random for the complexes, intermediates and saddles, with protons passing directly or by way of the other molecules. It kept only paths on which the named etchant breaks the named bond, though a water may bind the centre too, and which leave the cluster's other bonds whole. So an attack by another of the molecules, on another bond or on a capping group may be faster. Most of that search ran on a quicker network that we taught to copy the potential, which then refined the lowest. All structures are closed shells, so no path by way of radicals, or of the solid's own electrons and holes, was searched.", "structures_and_vibrations": "B3LYP-D4 in PySCF, in a C-PCM continuum of water with SMD's radii (but at least 2 Å for metals), then converged the lowest candidates, followed each saddle downhill to both its ends by relaxations in short steps, and gave the vibrations, by differences of its forces. Its basis is def2-SVP on H to F, and def2-TZVP on heavier atoms without the main groups' f functions, with diffuse functions on N, chalcogens and halogens. Every structure, vibration and energy here is from DFT or beyond. ", "energies": "Final energies are single points by PySCF, in the def2-TZVPD basis with density fitting, in SMD's continuum of water at 25 °C, with SMD18's radii for Br and I and at least 2 Å for each metal. Elements past Kr have def2's scalar-relativistic core potentials, and there is no other relativity, no spin–orbit coupling and no counterpoise correction. The second continuum is C-PCM, with 1.2 times the van der Waals radii (1.32 Å for H, and at least 2.4 Å for metals) and no surface tensions. The values in a vacuum are on the same structures. There most ions with two or more negative charges don't bind their last electrons, which only the basis holds in. CCSD(T) is a composite estimate of its basis limit in a vacuum, with ωB97M-V's solvation energy added: Hartree–Fock in quadruple zeta, MP2's correlation extrapolated from triple and quadruple zeta (both by PySCF), and Psi4's DLPNO-CCSD(T) less its local MP2 in triple zeta, with its normal cut-offs, but for a tight one on pairs and looser ones on triples. The bases are jun-cc-pV(n+d)Z for H, B to F and Al to Cl, cc-pwCVnZ for the d block, and aug-cc-pwCVnZ less its highest diffuse shell for the heavier p block, with core potentials from Cu on. The d block's outer cores and the heavier p block's d shells are correlated, and other cores are frozen. On 14 small reactions of ours, the local approximation was 0.014 eV (0.6% of their mean size) from canonical CCSD(T) on average, and at most 0.04 eV (3%), and bound every complex a little too weakly.", "charges_and_bond_orders": "Charges, Wiberg's bond orders (both in intrinsic atomic orbitals) and frontier levels are ωB97M-V's in SMD. Atoms are numbered by their lines in that point's own structure, and angles are in degrees.", "free_energies": "A free energy adds to each method's energy the zero-point and thermal terms of a rigid rotor and harmonic oscillator, with Grimme's free-rotor entropy for soft modes, at 1 mol/L. Each state is the lowest arrangement that was found for it, with no symmetry number or entropy of conformers, so values are for one bond. Changes of conformer and of hydrogen bonds, the moves of protons away from an intermediate's centre or within the reactants' and products' complexes, and a metal's uptake of water are all taken to be fast.", "barriers_and_rates": "The barrier is the largest rise in free energy along the path, from the separate reactants, their complex, or any intermediate that is reached before that rise's top. B3LYP-D4, with estimated thermal terms, judges which minima off the path are so reached. But where such a minimum seemed deep enough to raise the barrier, and its way in lay within about 30 kJ/mol of that top, ωB97M-V at 25 °C settles it for all methods. Every method's barrier is along the path that is lowest by ωB97M-V, which needn't be its own lowest. Rates are Eyring's, with no tunnelling or recrossing. The continuum is that of pure water at 25 °C at every temperature, which is a rough stand-in for a hot or concentrated bath, and its own entropy is counted in the energy. Bringing molecules together costs a gas's entropy here, so a barrier from the separate reactants probably grows too fast with temperature, by roughly 15 kJ/mol in 100 K, and these rates give no reliable activation energy."}, "known_errors": "These calculations missed their check against measurements, in every method. On 31 measured rates of molecules in water, ωB97M-V's barriers are 13 kJ/mol (17%) off on average, which is over a hundredfold in rate. It orders 49 of 53 clearly different pairs of molecules' rates rightly, but its differences are about as far off as the measured ones are large. Against 19 etch rates of Si, Ge and their compounds, each taken as one site's barrier, it's 27 kJ/mol (30%) off, and orders only 16 of 21 clear pairs rightly, so it doesn't predict selectivities. Its 22 activation energies are 30 kJ/mol (51%) too low on average. No molecule tested an oxidation, fluoride's attack on Si, or any bond of Si or Ge but Si–O, and nothing tested HfO₂, ZrO₂, a low-k film or any III–V compound but AlN. For bonds of Ge, ωB97M-V rightly makes SiGe slower than Si in TMAH, but with a barrier 40 kJ/mol (46%) too high. That of Ge in H₂O₂ is 57 (83%) too high, which wrongly makes it slower than Si there, though it really etches far faster. In our own tests, three new searches in place of the one, with an earlier and less thorough way of following them up, moved 102 barriers by 4 kJ/mol (6%) on average, 13 of them by over 10, and by at most 26. Converging and vibrating the structures again in a triple-zeta basis on every atom moved 21 smaller cases' barriers by 1.2 kJ/mol (1.4%) on average, and by at most 4. The forces leave out the grid's response. Adding it, on a finer grid, moved 34 structures' free energies by 0.3 kJ/mol on average (0.4% of a typical barrier), and by at most 3.", "separate_reactants": {"about": "The zero of every level is the cluster alone at 1 mol/L, and the etchant together with its waters at 1 mol/L, each in the continuum.", "cluster": {"centre": "Ge2", "centre's_charge": 0.51, "centre's_neighbours": [{"atoms": "Ge2–Ge5", "group": "GeH₃, which leaves", "length_ang": 2.447, "bond_order": 0.96, "charge": 0.28}, {"atoms": "Ge2–F1", "group": "F", "length_ang": 1.838, "bond_order": 0.57, "charge": -0.61, "hydrogen_bonds_accepted": 0, "angle_from_the_leaving_atom": 104}, {"atoms": "Ge2–Ge3", "group": "GeH₃", "length_ang": 2.446, "bond_order": 0.96, "charge": 0.28, "angle_from_the_leaving_atom": 114}, {"atoms": "Ge2–Ge4", "group": "GeH₃", "length_ang": 2.446, "bond_order": 0.96, "charge": 0.28, "angle_from_the_leaving_atom": 115}], "highest_filled_eV": -9.252, "lowest_empty_eV": 0.927}, "etchant_with_its_waters": {"molecules": "HF + 3 H₂O", "highest_filled_eV": -11.694}}, "mechanism": "direct: no adduct of the new group was found to lie on the path", "lowest_path_found": [{"point": "the reactants' complex", "molecules": "Ge₄H₉F + HF + 3 H₂O", "free_energy_at_25_C_kJ_per_mol": {"ωB97M-V": 23.3, "PBE0-D3(BJ)": 20.7, "r²SCAN-D4": 20.9, "LC-ωPBE-D3(BJ)": 23.0, "ωB97M-V in C-PCM": 36.8}, "energy_without_thermal_terms_by_ωB97M-V_kJ_per_mol": -29.0, "centre": "Ge2", "centre's_charge": 0.48, "centre's_neighbours": [{"atoms": "Ge2–Ge5", "group": "GeH₃, which leaves", "length_ang": 2.446, "bond_order": 0.96, "charge": 0.29}, {"atoms": "Ge2–F1", "group": "F", "length_ang": 1.858, "bond_order": 0.54, "charge": -0.58, "hydrogen_bonds_accepted": 1, "angle_from_the_leaving_atom": 103}, {"atoms": "Ge2–Ge3", "group": "GeH₃", "length_ang": 2.452, "bond_order": 0.96, "charge": 0.28, "angle_from_the_leaving_atom": 116}, {"atoms": "Ge2–Ge4", "group": "GeH₃", "length_ang": 2.446, "bond_order": 0.96, "charge": 0.29, "angle_from_the_leaving_atom": 115}]}, {"point": "saddle 1", "what": "Between the two ends of its descents, Ge2–F6 forms, Ge2–Ge5 breaks, H19 moves from F6 to O9, H20 moves from O7 to Ge5, H22 moves from O8 to O7 and H23 moves from O9 to O8.", "unstable_mode_per_cm": "266i", "that_mode_mostly_changes": ["Ge5–H20", "O7–H20"], "free_energy_at_25_C_kJ_per_mol": {"ωB97M-V": 145.7, "PBE0-D3(BJ)": 152.2, "r²SCAN-D4": 140.1, "LC-ωPBE-D3(BJ)": 159.2, "ωB97M-V in C-PCM": 166.5}, "energy_without_thermal_terms_by_ωB97M-V_kJ_per_mol": 99.3, "centre": "Ge2", "centre's_charge": 0.95, "centre's_neighbours": [{"atoms": "Ge2–Ge5", "group": "GeH₃, which leaves", "length_ang": 3.493, "bond_order": 0.08, "charge": -0.25}, {"atoms": "Ge2–F1", "group": "F", "length_ang": 1.808, "bond_order": 0.6, "charge": -0.59, "hydrogen_bonds_accepted": 0, "angle_from_the_leaving_atom": 77}, {"atoms": "Ge2–Ge3", "group": "GeH₃", "length_ang": 2.462, "bond_order": 0.93, "charge": 0.3, "angle_from_the_leaving_atom": 80}, {"atoms": "Ge2–Ge4", "group": "GeH₃", "length_ang": 2.463, "bond_order": 0.93, "charge": 0.31, "angle_from_the_leaving_atom": 85}, {"atoms": "Ge2–F6", "group": "F", "length_ang": 1.85, "bond_order": 0.54, "charge": -0.59, "hydrogen_bonds_accepted": 1, "angle_from_the_leaving_atom": 172}], "other_changing_bonds": [{"atoms": "Ge5–H20", "length_ang": 2.024, "bond_order": 0.36}, {"atoms": "O7–H20", "length_ang": 1.119, "bond_order": 0.52}, {"atoms": "O7–H22", "length_ang": 1.036, "bond_order": 0.64}, {"atoms": "O8–H22", "length_ang": 1.518, "bond_order": 0.19}]}, {"point": "the products' complex", "molecules": "Ge₃H₆F₂ + GeH₄ + 3 H₂O", "free_energy_at_25_C_kJ_per_mol": {"ωB97M-V": 11.0, "PBE0-D3(BJ)": 34.6, "r²SCAN-D4": 20.2, "LC-ωPBE-D3(BJ)": 20.9, "ωB97M-V in C-PCM": 17.2}, "energy_without_thermal_terms_by_ωB97M-V_kJ_per_mol": -33.0, "centre": "Ge2", "centre's_charge": 0.98, "centre's_neighbours": [{"atoms": "Ge2–Ge5", "group": "GeH₄, which leaves", "length_ang": 4.343, "bond_order": 0, "charge": 0.39}, {"atoms": "Ge2–F1", "group": "F", "length_ang": 1.833, "bond_order": 0.56, "charge": -0.61, "hydrogen_bonds_accepted": 0}, {"atoms": "Ge2–Ge3", "group": "GeH₃", "length_ang": 2.452, "bond_order": 0.93, "charge": 0.29}, {"atoms": "Ge2–Ge4", "group": "GeH₃", "length_ang": 2.45, "bond_order": 0.93, "charge": 0.3}, {"atoms": "Ge2–F6", "group": "F", "length_ang": 1.822, "bond_order": 0.57, "charge": -0.57, "hydrogen_bonds_accepted": 1}]}], "barrier": {"at_25_C_kJ_per_mol": {"ωB97M-V": 145.7, "PBE0-D3(BJ)": 152.2, "r²SCAN-D4": 140.1, "LC-ωPBE-D3(BJ)": 159.2, "ωB97M-V in C-PCM": 166.5}, "range_over_the_methods_kJ_per_mol": 26.4, "that_range_as_percent_of_ωB97M-V's_barrier": 18, "by_ωB97M-V_it_runs": "from the separate reactants to saddle 1", "its_parts_by_ωB97M-V_kJ_per_mol": {"energy_in_a_vacuum": 149.4, "the_continuum": -50.0, "zero_point_energy": -5.2, "thermal_enthalpy": 1.4, "minus_T_times_entropy": 50.2}, "the_same_rise_by_the_structures'_B3LYP-D4_kJ_per_mol": 155.9}, "rates": [{"celsius": 25, "barrier_by_ωB97M-V_kJ_per_mol": 145.7, "log10_of_the_rate_per_second_with_1_mol_per_L_of_etchant": {"ωB97M-V": -12.7, "PBE0-D3(BJ)": -13.9, "r²SCAN-D4": -11.8, "LC-ωPBE-D3(BJ)": -15.1, "ωB97M-V in C-PCM": -16.4}, "log10_of_the_dilute_rate_constant_from_the_separate_reactants_by_ωB97M-V_L_per_mol_s": -12.7}, {"celsius": 80, "barrier_by_ωB97M-V_kJ_per_mol": 155.3, "log10_of_the_rate_per_second_with_1_mol_per_L_of_etchant": {"ωB97M-V": -10.1, "PBE0-D3(BJ)": -11.1, "r²SCAN-D4": -9.3, "LC-ωPBE-D3(BJ)": -12.1, "ωB97M-V in C-PCM": -13.2}}], "other_minima": [{"point": "intermediate 1", "what": "an adduct", "molecules": "Ge₄H₁₁OF + HF + 2 H₂O", "free_energy_at_25_C_kJ_per_mol": {"ωB97M-V": 34.0, "PBE0-D3(BJ)": 39.8, "r²SCAN-D4": 40.7, "LC-ωPBE-D3(BJ)": 36.0, "ωB97M-V in C-PCM": 38.4}, "energy_without_thermal_terms_by_ωB97M-V_kJ_per_mol": -17.9, "centre": "Ge2", "centre's_charge": 0.44, "centre's_neighbours": [{"atoms": "Ge2–Ge5", "group": "GeH₃, which leaves", "length_ang": 2.441, "bond_order": 0.97, "charge": 0.3}, {"atoms": "Ge2–F1", "group": "F", "length_ang": 2.0, "bond_order": 0.37, "charge": -0.6, "hydrogen_bonds_accepted": 1, "angle_from_the_leaving_atom": 92}, {"atoms": "Ge2–Ge3", "group": "GeH₃", "length_ang": 2.441, "bond_order": 0.97, "charge": 0.3, "angle_from_the_leaving_atom": 119}, {"atoms": "Ge2–Ge4", "group": "GeH₃", "length_ang": 2.442, "bond_order": 0.97, "charge": 0.3, "angle_from_the_leaving_atom": 121}, {"atoms": "Ge2–O9", "group": "OH₂", "length_ang": 2.371, "bond_order": 0.23, "charge": -0.74, "hydrogen_bonds_accepted": 0, "angle_from_the_leaving_atom": 87}]}], "net_reaction": {"about": "That bond's reaction with the neutral reagent, between separate molecules in the continuum with no explicit water, each at 1 mol/L but for water, which is pure. Against eight measured equilibria, ωB97M-V's net reactions are 28 kJ/mol (109%) too favourable for the four in which HF replaces a borate's OH, and 6 (47%) off on average for the rest. Against the NBS tables (Wagman et al., J. Phys. Chem. Ref. Data 11, Suppl. 2, 1982), ωB97M-V in SMD hydrates a lone HF 14 kJ/mol (43%) too weakly, and a water 4 kJ/mol (16%) too strongly, which by itself makes the side with HF too high.", "smiles": "F + [F][Ge]([GeH3])([GeH3])[GeH3] >> [F][Ge]([F])([GeH3])[GeH3] + [GeH4]", "free_energy_at_25_C_kJ_per_mol": {"ωB97M-V": -41.6, "PBE0-D3(BJ)": -26.5, "r²SCAN-D4": -41.5, "LC-ωPBE-D3(BJ)": -34.6, "CCSD(T)": -30.4, "ωB97M-V in C-PCM": -37.1}, "energy_without_thermal_terms_by_ωB97M-V_kJ_per_mol": -31.0}, "other_saddles_or_held_points": {"about": "These are the structures' own B3LYP-D4 energies, with no thermal terms, above the reactants' complex. None is on the paths above.", "list": [{"between": ["the reactants' complex", "an adduct"], "is_a_saddle": true, "energy_kJ_per_mol": 18.7, "changing_bonds_ang": ["Ge–F 2.44", "F–H 1.49", "O–H 1.13", "O–H 1.31", "O–H 1.02"]}, {"between": ["the reactants' complex", "intermediate 1"], "is_a_saddle": false, "energy_kJ_per_mol": 25.7, "changing_bonds_ang": ["Ge–O 3.46"]}, {"between": ["the products' complex", "an intermediate with the bond broken and a new group on the centre"], "is_a_saddle": true, "energy_kJ_per_mol": 129.5, "changing_bonds_ang": ["Ge–H 1.94", "O–H 1.16"]}, {"between": ["an intermediate with the bond broken and a new group on the centre", "an adduct"], "is_a_saddle": true, "energy_kJ_per_mol": 134.9, "changing_bonds_ang": ["Ge–Ge 3.66"]}, {"between": ["the products' complex", "an adduct"], "is_a_saddle": true, "energy_kJ_per_mol": 139.6, "changing_bonds_ang": ["Ge–Ge 3.41", "O–H 1.42", "O–H 1.07"]}]}, "starts_in_the_search": 9517, "series": ["Ge–GeH₃, with F or GeH₃ on the centre, in which what changes is the number of GeH₃ groups on the centre", "MF with three M′H₃ groups, one of which leaves, in which what changes is the elements M and M′", "Ge(GeH₃)₂F–GeH₃ with each etchant"], "structures_ang": {"the separate cluster": ["F 1.249 -1.883 0.340", "Ge 0.244 -0.369 0.066", "Ge -1.740 -1.193 -1.103", "Ge 1.712 1.050 -1.282", "Ge -0.183 0.462 2.327", "H -2.492 -2.213 -0.225", "H -1.338 -1.865 -2.431", "H -2.669 0.000 -1.400", "H 3.012 1.353 -0.511", "H 2.061 0.346 -2.608", "H 0.983 2.373 -1.587", "H 1.146 0.768 3.044", "H -1.016 1.755 2.228", "H -0.970 -0.585 3.141"], "the reactants' complex": ["F -1.644 0.375 -1.093", "Ge -1.500 0.280 0.757", "Ge 0.089 -1.556 1.102", "Ge -3.799 -0.221 1.425", "Ge -0.716 2.517 1.363", "F 1.470 -1.467 -3.185", "O 0.686 0.664 -2.426", "O 3.308 -1.630 -1.112", "O 2.536 0.954 -0.496", "H 0.294 -2.294 -0.233", "H -0.489 -2.534 2.143", "H 1.438 -1.017 1.610", "H -3.843 -0.353 2.959", "H -4.254 -1.547 0.785", "H -4.742 0.913 0.980", "H 0.676 2.790 0.765", "H -1.711 3.575 0.850", "H -0.635 2.595 2.900", "H 2.873 0.030 -0.599", "H 1.326 0.876 -1.690", "H -0.190 0.571 -1.989", "H 2.686 -1.709 -1.866", "H 2.956 -2.234 -0.441", "H 1.095 -0.545 -2.873", "H 2.089 0.967 0.365"], "saddle 1": ["F 1.755 -2.041 1.342", "Ge 0.853 -0.518 0.969", "Ge 2.147 0.637 -0.778", "Ge -1.473 -0.970 1.642", "Ge 0.134 -2.563 -1.770", "F 1.437 0.417 2.455", "O -1.481 0.112 -1.761", "O -0.929 2.239 -0.477", "O -0.324 2.560 2.166", "H 3.421 -0.199 -0.989", "H 2.501 2.022 -0.208", "H 1.351 0.762 -2.078", "H -1.492 -0.818 3.174", "H -2.418 0.043 0.988", "H -1.827 -2.406 1.234", "H -0.307 -3.211 -3.145", "H 1.697 -2.707 -1.940", "H -0.123 -3.803 -0.829", "H 0.381 1.941 2.441", "H -0.832 -0.790 -1.633", "H -2.370 -0.149 -1.459", "H -1.191 0.919 -1.180", "H -0.689 2.312 0.484", "H -0.269 2.768 -0.951", "H 0.048 3.444 2.305"], "the products' complex": ["F -1.181 -1.869 1.384", "Ge -1.142 -0.832 -0.127", "Ge 1.008 -1.438 -1.140", "Ge -3.435 -1.027 -0.966", "Ge 1.640 -0.855 3.209", "F -1.005 0.723 0.812", "O -1.061 0.900 -2.144", "O 1.131 2.526 -1.897", "O 1.276 2.262 0.835", "H 1.568 -2.649 -0.378", "H 1.971 -0.247 -1.056", "H 0.732 -1.808 -2.607", "H -3.375 -1.664 -2.363", "H -4.238 -1.914 -0.001", "H -4.042 0.383 -1.045", "H 2.837 -0.457 4.093", "H 0.401 -0.055 3.644", "H 1.969 -0.545 1.741", "H 1.290 2.453 -0.923", "H 1.371 -2.361 3.371", "H -1.821 1.499 -2.090", "H -0.269 1.492 -2.079", "H 1.897 2.096 -2.308", "H 2.001 1.686 1.122", "H 0.478 1.699 0.912"], "intermediate 1": ["F -0.745 -2.496 -0.338", "Ge -0.421 -0.541 -0.612", "Ge -1.737 -0.391 -2.663", "Ge 1.989 -0.901 -0.778", "Ge -1.476 0.012 1.518", "F -2.969 -3.426 -0.343", "O 2.150 0.603 2.719", "O 1.467 2.686 1.052", "O -0.096 1.786 -0.924", "H -1.978 -1.800 -3.238", "H -0.983 0.460 -3.704", "H -3.098 0.275 -2.374", "H 2.279 -1.817 -1.984", "H 2.745 0.428 -0.957", "H 2.495 -1.603 0.500", "H -0.692 -0.655 2.669", "H -1.528 1.531 1.757", "H -2.911 -0.555 1.521", "H -2.066 -3.041 -0.342", "H 1.342 0.130 2.980", "H 1.700 1.941 1.660", "H 0.387 1.959 -1.748", "H 1.000 3.328 1.608", "H 2.658 -0.055 2.218", "H 0.488 2.142 -0.196"]}, "run_times": ["search by a learned potential (OrbMol-v2) plus a model of solvation (25 atoms): 820 s on 32 vCPUs (AMD EPYC).", "convergence of saddles, with the descents to their ends, by B3LYP-D4 in C-PCM water, in PySCF, 9 runs (25 atoms): 107 to 1,942 s each on 8 vCPUs (AMD EPYC, Intel Xeon).", "relaxation of the lowest candidates by B3LYP-D4 in C-PCM water, in PySCF, 4 runs (14 to 25 atoms): 65 to 643 s each on 8 vCPUs (AMD EPYC, Intel Xeon).", "vibrations by B3LYP-D4 in C-PCM water, in PySCF, 4 runs (25 atoms): 548 to 755 s each on 32 vCPUs (AMD EPYC).", "search by a learned potential (OrbMol-v2) plus a model of solvation, 3 runs (11 to 14 atoms): 25 to 238 s each on 16 vCPUs (AMD EPYC).", "vibrations by B3LYP-D4 in C-PCM water, in PySCF, 2 runs (11 to 14 atoms): 109 to 234 s each on 16 vCPUs (AMD EPYC, Intel Xeon).", "relaxation of the lowest candidates by B3LYP-D4 in C-PCM water, in PySCF, 4 runs (2 to 11 atoms): 12 to 253 s each on 4 vCPUs (AMD EPYC).", "vibrations by B3LYP-D4 in C-PCM water, in PySCF, 3 runs (2 to 11 atoms): 7 to 113 s each on 4 vCPUs (AMD EPYC).", "search by a learned potential (OrbMol-v2) plus a model of solvation, 2 runs (2 to 5 atoms): 11 to 15 s each on 4 vCPUs (AMD EPYC).", "def2-TZVPD single points in PySCF, in four functionals in SMD water, and in ωB97M-V also in C-PCM and a vacuum, 4 runs (25 atoms): 450 to 665 s each on 8 vCPUs (AMD EPYC).", "def2-TZVPD single points in PySCF, in four functionals in SMD water, and in ωB97M-V also in C-PCM and a vacuum, 5 runs (2 to 14 atoms): 11 to 223 s each on 4 vCPUs (AMD EPYC)."]}